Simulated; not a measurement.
{"formula": "K2NaNpO5", "space_group": "Immm", "property": "refractive index and optical absorption", "method": {"name": "r²SCAN by independent particles, moved to HSE06's gap, without excitons, local fields, phonons or spin–orbit coupling", "program": "dft", "known_error": "In our tests on 54 crystals with direct gaps over 1.2 eV, it missed the refractive index measured below the gap by 3% on average, while Abbe numbers were about a quarter too high, and absorption near the edge was often only half the measured."}, "notes": ["The onsets share the error of HSE06's gap. In our three tests on gaps that end in an empty f level, HSE06 without spin–orbit coupling lay 0 to 1.1 eV above the measured optical gap.", "Coordinates of k are in the reciprocal axes of the conventional cell.", "The remaining notes are on the crystal's structure and ground state.", "Where empty 5f levels set the gap, that in r²SCAN can be far narrower than a hybrid functional's, and we haven't tested it against measurement.", "With spin–orbit coupling a gap in r²SCAN is usually too narrow, so it needn't be nearer the real one than the gap without."], "caution": "Some of these results are doubtful; see the notes after them.", "values": {"refractive_index_at_long_wavelengths": 1.83, "electronic_permittivity": 3.35, "refractive_index_at_589_nm": 1.89, "refractive_index_at_589_nm_by_polarisation": {"along a": 1.87, "along b": 1.89, "along c": 1.9}, "birefringence_at_long_wavelengths": 0.041, "birefringence_at_589_nm": 0.025, "abbe_number": 20, "onset_of_direct_absorption_at_1_per_μm_eV": 4.21, "onset_above_band_gap_eV": 1.15, "onset_of_direct_absorption_at_10_per_μm_eV": 4.26, "direct_absorption_at_589_nm_per_μm": 0, "efficiency_of_an_ideal_solar_cell_0.5_μm_thick_by_direct_absorption_percent": 0.2}, "structure": {"cell": {"a": 4.282, "b": 5.908, "c": 12.493}, "sites": [["K", "4i", 0, 0, 0.2787], ["Na", "2b", 0, 0.5, 0.5], ["Np", "2d", 0.5, 0, 0.5], ["O", "2c", 0.5, 0.5, 0], ["O", "8l", 0, 0.2696, 0.1112]], "relaxed_in": "r²SCAN", "starting_structure": "a calculated one from the Alexandria database"}, "ground_state": {"method": "r²SCAN", "program": "dft", "energy_above_hull_meV_per_atom": 98, "magnetic_order": "none"}, "notes_on_the_results": {"notes": ["Every transition is moved up by 1.83 eV, which makes the least direct gap 3.12 eV, as in HSE06. The band gap in HSE06 is 3.06 eV, and without phonons nothing is absorbed between the two.", "The transition across r²SCAN's least direct gap, at a point near k = (0, 0.6, 0.04), is forbidden or nearly so: its Kane energy 2|p|²/m is under 0.01 eV. No transition at that point up to 3.0 eV higher has a mean Kane energy of 1 eV.", "Direct absorption that is under 1 per μm, but can still matter in a thick piece, begins at the least direct gap of 3.12 eV.", "The polarisations' onsets lie close together: their spread, from where one reaches 1 per μm to where all do, is 0.07 eV.", "Up to 10 eV, the mean ε₂, smoothed by 0.1 eV, has peaks of 4.7 at 4.4 eV, 3.6 at 6.4 eV, 6.8 at 8.3 eV and 5.3 at 9.7 eV.", "Sunlight (AM1.5G) offers 1.6 mA/cm² above the band gap of 3.06 eV, of which a film 500 nm thick on a mirror, with no reflection at its front, absorbs 0.1 by direct transitions. With only the radiative loss of a perfect absorber with that gap, a film's efficiency would be 0.2%. That is as uncertain as the absorption near the edge.", "The shift exceeds the gap that it corrects, so the strength of the absorption near the edge is uncertain. With an empty 5f shell, the real absorption can begin far under HSE06's gap. UO₃'s begins about 1 eV under it (Wei et al., Chem. Sci. 16, 6744, 2025), and uranyl salts absorb from 2.5 eV (Skrodzki et al., Sci. Rep. 8, 11629, 2018), though our HSE06 gives UO₂F₂ a gap of 5.0 eV. If p, d or f levels of Np form a band edge, spin–orbit coupling mixes them, which can brighten a weak or forbidden transition, though not one that parity forbids. r²SCAN misplaces the f levels of Np, so the transitions from or to them are unreliable.", "Spin–orbit coupling, which is left out, narrows the least direct gap by 0.38 eV, and may move the onsets by as much. The Abbe number would be lower, with the edge so near to blue light. A solar cell's efficiency could be far from this one."]}, "run_times": {"this_property": ["HSE06 single point with band energies (9 atoms, 135 k-points, bands at 6 k-points): 2.3 min on 16 vCPUs (Intel Xeon).", "r²SCAN single point with independent-particle optics, 2 runs (9 atoms, 120 k-points): 24 s (1 k-point for the optics, 25 empty bands) and 3.6 min (45 empty bands, k·p interpolation between the k-points) on 4 vCPUs (Intel Xeon).", "Together these used 53 vCPU-minutes."]}}